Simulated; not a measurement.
{"formula": "Li2CoIn8", "space_group": "P4/mmm", "property": "electric field gradients and quadrupole couplings", "method": {"name": "r²SCAN", "program": "dft", "known_error": "In our tests on 74 crystals, none a known magnet or with a U, 83 quadrupole couplings lay typically 10% from the measured ones, but small ones can be far off, and in four salts with nearly degenerate d orbitals Fe's Mössbauer splittings were mostly 1.6 to 3 times too large."}, "notes": ["The gradients are for atoms at rest. Vzz is the tensor's principal value of largest size. A coupling is the size of eQVzz/h, for the isotope's tabulated quadrupole moment Q (Stone, IAEA, INDC(NDS)-0833, 2021). A site's number counts its element's sites in the structure's order.", "Spin–orbit coupling is left out, which can move the gradients at and beside In. In our tests it moved some heavy elements' by next to nothing, and Bi's in Bi₂Se₃ by over half.", "The gradients are those of the magnetic state, whose order, uneven filling of the orbitals or slight distortion can give a site a gradient or an asymmetry that the structure's symmetry forbids. Where it makes a site's atoms differ, the largest is given. An NQR line leaves out the hyperfine field of that order, which would split it.", "The remaining notes are on the crystal's structure and ground state.", "r²SCAN puts the magnetic metals Cr, Fe and Co too low in energy beside many of their compounds, so one that has been made can seem unstable, most of all where that element is among its competing phases."], "caution": "Some of these results are doubtful; see the notes after them.", "structure": {"cell": {"a": 4.473, "c": 11.963}, "sites": [["Li", "2g", 0, 0, 0.301], ["Co", "1a", 0, 0, 0], ["In", "2e", 0, 0.5, 0.5], ["In", "2h", 0.5, 0.5, 0.309], ["In", "4i", 0, 0.5, 0.1236]], "relaxed_in": "r²SCAN", "starting_structure": "a calculated one from the Alexandria database"}, "values": {"sites": {"Li": {"Vzz_1e21_V_per_m2": 0.01}, "Co": {"Vzz_1e21_V_per_m2": null}, "In1": {"Vzz_1e21_V_per_m2": 1.45, "asymmetry": 0.39, "Vzz_axis": "along c", "isotope": "115In", "quadrupole_coupling_size_MHz": 27.0, "highest_NQR_line_MHz": 4.45}, "In2": {"Vzz_1e21_V_per_m2": -0.89, "asymmetry": 0.0, "Vzz_axis": "along c", "isotope": "115In", "quadrupole_coupling_size_MHz": 16.6, "highest_NQR_line_MHz": 2.77}, "In3": {"Vzz_1e21_V_per_m2": 12.8, "asymmetry": 0.86, "Vzz_axis": "at right angles to c", "isotope": "115In", "quadrupole_coupling_size_MHz": 240, "highest_NQR_line_MHz": 37.5}}}, "ground_state": {"method": "r²SCAN", "program": "dft", "energy_above_hull_meV_per_atom": 23, "magnetic_order": "antiferromagnetic"}, "notes_on_the_results": {"notes": ["In 10²¹ V/m², Vzz comes out as +0.72 (asymmetry 0.00) at Co. That isn't given as a value, since it changes much with the k-points.", "At In1, a coarser mesh of k-points changes the gradient by 8%.", "At In2, a coarser mesh of k-points changes the gradient by 13%.", "By Löwdin's projections, In1's p orbital along the axis of Vzz holds 0.68 electrons, and the two across it 0.66 each on average; In2's p orbital along the axis of Vzz holds 0.66 electrons, and the two across it 0.73 each on average; In3's p orbital along the axis of Vzz holds 0.57 electrons, and the two across it 0.76 each on average. These counts move charge from anions to cations, so they compare only between sites with like neighbours, and to about 0.03 electron. In our tests an imbalance of under 0.2 electron followed the gradient poorly.", "At Li, a coarser mesh of k-points may change the gradient by up to a quarter, or by 0.04 × 10²¹ V/m² where it is small.", "At Li the asymmetry comes out as 0.00, and 7Li's coupling and highest NQR line as 0.013 and 0.007 MHz. Only Vzz is given as a value, and it shows only that the gradient is near zero, since in a metal so small a one may be mostly the k-mesh's noise.", "Where the asymmetry is near 1, Vzz's sign and axis say little.", "The remaining notes are on the crystal's structure and ground state.", "Only some starts reach its moments, and DFT often gives such a metal moments that the real one lacks, so this one's may not be real."]}, "run_times": {"this_property": ["r²SCAN single point with electric field gradients, 2 runs (22 atoms, spin-polarised): 35 s (243 k-points) and 47 s (392 k-points) on 16 vCPUs (Intel Xeon).", "r²SCAN single point (22 atoms, 196 k-points, spin-polarised): 82 s on 16 vCPUs (Intel Xeon).", "Together these used 44 vCPU-minutes."]}}